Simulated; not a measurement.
{"formula": "BeZnSi2P4", "space_group": "I-4", "property": "lattice thermal conductivity", "of": {"temperature_K": 600}, "method": {"name": "the phonons' Boltzmann equation with three-phonon, four-phonon and isotope scattering, and wave-like tunnelling between branches, on forces from r²SCAN", "program": "The DFT code, phono3py 4.13 and FourPhonon 1.3, with our own scripts for the force constants", "known_error": "In our test of r²SCAN near 300 K on 44 crystals that are bonded in three dimensions, it lay typically 13% above single crystals' measured values and 50% above polycrystals', and one in ten was off by a factor of 2."}, "notes": ["Be and Zn are ordered here on sites with like surroundings, over which a real sample may mix them at random. The conductivity is the ordered model's. Scattering by disorder is left out, so the disordered alloy's may be several times lower, above all where it mixes unlike masses.", "The conductivity is a mean over directions, for the perfect lattice as it is at 0 K, whether or not that survives to this temperature.", "The force constants were fitted to the forces in 178 randomly displaced supercells, with Born charges found by perturbation theory with r²SCAN.", "The strongest bonds set the cubic forces' share, which says little of a loosely held atom.", "The carriers' medians are weighted by the heat that each mode carries, and that of the free path needn't be the product of the other two. These medians follow whichever modes still carry the heat, so more scattering can raise them.", "Branches are counted from the lowest at each wavevector.", "The phonons' mesh has 1,210 wavevectors, and a listed mode's share of the heat is that of all its equivalent wavevectors together. The modes nearest Γ also stand for the longer waves that the mesh misses, so their shares, and those of the lowest frequencies, depend on the mesh.", "Tunnelling between branches is in the conductivity, and is left out of the shares of the heat and of the medians.", "The grains' walls are taken to scatter every phonon. The values by axis within one grain have the bulk crystal's tunnelling.", "An element's sites are numbered in the order in which the structure lists them.", "Wavevectors q are in the reciprocal axes of the conventional cell.", "The remaining notes are on the crystal's structure and ground state.", "The gap in r²SCAN is typically 20 to 30% too narrow, by our tests."], "values": {"conductivity_W_per_m_K": 17, "conductivity_by_axis_W_per_m_K": {"a": 17, "b": 17, "c": 16}, "isotopically_pure_conductivity_W_per_m_K": 18, "conductivity_in_100_nm_grains_W_per_m_K": 7.0, "conductivity_by_axis_within_one_100_nm_grain_W_per_m_K": {"a": 7.5, "b": 7.5, "c": 6.2}, "frequency_below_which_heat_is_carried_in_100_nm_grains_cm-1": {"50%": 96, "90%": 229}, "percent_of_heat_by_the_lowest_three_branches_in_100_nm_grains": 68, "lattice_thermal_diffusivity_mm2_per_s": 7.8, "isochoric_heat_capacity_MJ_per_m3_K": 2.19, "heat_carriers": {"median_free_path_nm": 190, "median_speed_km_per_s": 3.9, "median_lifetime_ps": 41, "percent_of_heat_capacity_that_carries_half_the_heat": 0.5}, "frequency_below_which_heat_is_carried_cm-1": {"50%": 66, "90%": 172}, "percent_of_heat_by_frequency_cm-1": {"0 to 50": 34, "50 to 75": 24, "75 to 100": 21, "100 to 125": 6, "125 to 150": 1, "150 to 175": 3, "175 to 200": 2, "200 to 225": 3, "over 225": 5}, "percent_of_heat_by_branch": {"1": 41, "2": 27, "3": 19, "4": 1, "5": 2, "6": 2, "7 to 24": 9}, "modes_that_carry_the_most_heat": [{"branch": 1, "at": "q = (1/11, 0, 1/5)", "equivalent_wavevectors": 8, "frequency_cm-1": 33, "speed_km_per_s": 3.8, "lifetime_ps": 250, "percent_of_heat": 6.8}, {"branch": 3, "at": "q = (1/11, 0, 0)", "equivalent_wavevectors": 4, "frequency_cm-1": 42, "speed_km_per_s": 7.2, "lifetime_ps": 86, "percent_of_heat": 4.5}, {"branch": 1, "at": "q = (1/11, 1/11, 0)", "equivalent_wavevectors": 4, "frequency_cm-1": 32, "speed_km_per_s": 3.9, "lifetime_ps": 340, "percent_of_heat": 4.4}, {"branch": 3, "at": "q = (1/11, 0, 1/5)", "equivalent_wavevectors": 8, "frequency_cm-1": 68, "speed_km_per_s": 7.2, "lifetime_ps": 36, "percent_of_heat": 3.5}, {"branch": 1, "at": "q = (1/11, 0, 0)", "equivalent_wavevectors": 4, "frequency_cm-1": 29, "speed_km_per_s": 5.0, "lifetime_ps": 120, "percent_of_heat": 2.8}, {"branch": 2, "at": "q = (1/11, 0, 0)", "equivalent_wavevectors": 4, "frequency_cm-1": 30, "speed_km_per_s": 5.1, "lifetime_ps": 100, "percent_of_heat": 2.7}, {"branch": 2, "at": "q = (1/11, 1/11, 1/5)", "equivalent_wavevectors": 8, "frequency_cm-1": 44, "speed_km_per_s": 4.0, "lifetime_ps": 90, "percent_of_heat": 2.3}, {"branch": 2, "at": "q = (1/11, 0, 1/5)", "equivalent_wavevectors": 8, "frequency_cm-1": 44, "speed_km_per_s": 5.0, "lifetime_ps": 49, "percent_of_heat": 2.3}], "heat_capacity_weighted_anharmonic_linewidth_percent_of_frequency": 0.97, "cubic_forces_at_classical_thermal_displacements_percent_of_harmonic": 20, "four_phonon_percent_of_heat_carrying_phonons_scattering": 11, "tunnelling_percent_of_conductivity": 1}, "structure": {"cell": {"a": 5.242, "c": 10.356}, "sites": [["Be", "2a", 0, 0, 0], ["Zn", "2c", 0, 0.5, 0.25], ["Si", "2b", 0, 0, 0.5], ["Si", "2d", 0, 0.5, 0.75], ["P", "8g", 0.2372, 0.2519, 0.8803]], "relaxed_in": "r²SCAN", "starting_structure": "a calculated one from the Open Quantum Materials Database"}, "ground_state": {"method": "r²SCAN", "program": "dft", "energy_above_hull_meV_per_atom": 10, "magnetic_order": "none"}, "notes_on_the_results": {"notes": ["The conductivity would be 13% higher without four-phonon scattering, and 1% lower in the relaxation-time approximation.", "Our own correction for the longest sound waves, which phono3py's mesh samples poorly, gives 15% of the conductivity.", "By the fitted force constants, the lowest optical mode at Γ is 142 cm⁻¹, moving the atoms mostly perpendicular to c, with 46% of its kinetic energy on Zn, 36% on P and 13% on Si (13% on Si1); and the lowest mode of the waves that double the cell, at q = (1/2, 1/2, 0), is 98 cm⁻¹, moving the atoms mostly perpendicular to c, with 63% of its kinetic energy on Zn and 28% on P.", "A separate calculation of its harmonic spectrum, by frozen waves, found no imaginary mode at its own wavevectors."]}, "run_times": {"this_property": ["Drawing of randomly displaced supercells: 2 s on 4 vCPUs (AMD EPYC).", "r²SCAN single point, 78 runs: from 6 s (24 atoms, 32 k-points) to 22 s (40 atoms, 12 k-points) on 16 vCPUs, summing to 12 min.", "r²SCAN single point, 104 runs: from 9 s (24 atoms, 16 k-points) to 24 s (40 atoms, 9 k-points) on 4 vCPUs (AMD EPYC), summing to 25 min.", "r²SCAN DFPT permittivity and Born charges with their ground state (8 atoms, 5×5×5 k-mesh, further k-points of its own for the field's response): 10 s on 16 vCPUs (AMD EPYC).", "phono3py and FourPhonon, phonon Boltzmann transport with three-phonon scattering and randomly sampled four-phonon processes, after a fit of force constants to given forces (8 atoms, 1,210 three-phonon q-points): 3.6 min on 16 vCPUs (AMD EPYC).", "Together these used 5.8 vCPU-hours."]}}